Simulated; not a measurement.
{"formula": "YInTeO6", "space_group": "P312", "property": "spin–orbit splittings at the band edges", "method": {"name": "r²SCAN with spin–orbit coupling", "program": "dft", "known_error": "In our tests on 11 semiconductors with no atom heavier than tellurium, r²SCAN's split-off energies were typically 5% under the measured ones (in Carrier and Wei, arXiv:cond-mat/0403409), while its gaps are usually too narrow, and its spin splittings have had only one test against measurement (Sakano et al., arXiv:1205.3005)."}, "notes": ["The bands, and so the gap, were made self-consistent with spin–orbit coupling, with no atom moved.", "Coordinates of k are in the reciprocal axes of the conventional cell.", "The remaining notes are on the crystal's structure and ground state.", "The gap in r²SCAN is typically 20 to 30% too narrow, by our tests."], "values": {"r²SCAN_gap_without_the_coupling_eV": 3.5, "r²SCAN_gap_with_the_coupling_eV": 3.5, "valence_top_at": "near k = (0.67, −0.33, 0.15)", "conduction_bottom_at": "Γ", "valence_spin_splitting_meV": 9, "conduction_spin_splitting_meV": 0, "conduction_spin_splitting_coefficient_α_eV_Å": "under 0.05"}, "structure": {"cell": {"a": 5.337, "c": 4.815}, "sites": [["Y", "1a", 0, 0, 0], ["In", "1d", "1/3", "2/3", 0.5], ["Te", "1f", "2/3", "1/3", 0.5], ["O", "6l", 0.3691, 0.0316, 0.7257]], "relaxed_in": "r²SCAN", "starting_structure": "a calculated one from the Alexandria database"}, "ground_state": {"method": "r²SCAN", "program": "dft", "energy_above_hull_meV_per_atom": 41, "magnetic_order": "none"}, "notes_on_the_results": {"notes": ["Without the coupling, neither edge is a threefold level that lies clear of the other bands, so no split-off energy is given.", "Spins at the valence edge: the band's two branches lie 9.0 meV apart. The edge is a valley away from the k-points at which time reversal makes them meet, so it has no linear coefficient.", "Spins at the conduction edge: the band's two branches lie within 1 meV of each other. Near Γ they have no splitting that is linear in k, or one with a coefficient under 0.05 eV Å."]}, "run_times": {"this_property": ["r²SCAN+SOC single point with band energies (9 atoms, 96 k-points, with a search for the band edges over many further k-points): 15 s on 16 vCPUs (AMD EPYC)."]}}